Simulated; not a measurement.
{"reaction": "[SbF₂(OH)₄]⁻ + HF ⇌ [SbF₃(OH)₃]⁻ + H₂O", "what": "Exchange of hydroxide, oxide or water for HF, to give Sb(V) with 3 × fluoride, at a net charge of −1", "ligand": {"name": "fluoride", "as_a_neutral_molecule": "HF", "SMILES_without_its_movable_protons,_and_with_its_donors_numbered": "[F-:1]"}, "about": "An equilibrium in water at 25 °C and infinite dilution, of the sort that decides what wet etches, cleans and polishes dissolve and keep in solution. A complex here has one central atom, and is given in its lowest form found, with whatever number of bound waters that has. Ions and ligands are crossed to fill series, so many of these species would really precipitate, polymerise or react further, or form too slowly to be seen, and none of that is considered.", "series": ["Exchange of hydroxide, oxide or water for HF, to give M(V) with 3 × fluoride, at a net charge of −1", "Exchange of hydroxide, oxide or water for L, with a charge of 0, to give Sb(V) with 3 × L, at a net charge of −1", "Exchange of hydroxide, oxide or water for HF, to give Sb(V) with n × fluoride, at a net charge of −1", "Exchange of hydroxide, oxide or water for HF, to give Sb(V) with 3 × fluoride, at a net charge of q"], "method": {"solvent": "There are two models of the water, both inside a continuum. The fuller one gives each solute 12 explicit outer waters, beyond any that are bound to its centre. The other has no outer waters. The continuum has no hydrogen bonds, and hydrates small or highly charged ions too weakly, so without outer waters a reaction that neutralises charge is often too favourable by many powers of ten.", "structures": "The learned potential OrbMol-v2, with a cheap continuum and corrections from DFT, searched the number of bound waters, the donors, the protons' places, the shape and the conformation. The lowest forms were then relaxed in B3LYP-D4 by PySCF, in C-PCM water with SMD's radii, with def2-SVP on H to F, def2-TZVP on heavier atoms (less the main groups' f functions), and diffuse functions on N, chalcogens and halogens. They were ranked by their free energy in ωB97M-V, the main method, less 8 kJ/mol for each bound water, which is our estimate of its gain from outer waters. The lowest was given outer waters, as were any close second and any likely form with one or two more bound waters, which may last only among outer ones. The lowest of those was then taken, by that method and the potential's vibrations, or by DFT's own where those were in doubt. It's used in every method. The model with no outer waters uses the form from which that cluster was begun, which needn't be its own lowest. Except under its clusters, a species is described below as it is with no outer waters.", "outer_waters": "The learned potential searched about 250 arrangements of the outer waters on that form, and B3LYP-D4 relaxed the whole of the likeliest cluster in which the solute keeps its protons and ligands. Its vibrations are from one-sided differences of DFT's forces, less the potential's estimate of their anharmonic error. A solute X has the chemical potential of X(H₂O)₁₂, less that of (H₂O)₁₂ at a twelfth of the liquid's concentration. One minimum so stands for the liquid's many arrangements. Bound waters may come off as it relaxes, which leaves more than 12 outer ones, and those further ones are subtracted at water's own chemical potential. The solute's conformation isn't searched again among the waters, so it may keep an inner hydrogen bond that they would really open. A free ligand, or an ion with only water's ligands, usually has the mean of two or three independent searches. Any CCSD(T) value with outer waters is ωB97M-V's, plus what CCSD(T) changes in the reaction without them, in which each proton is for this counted as H₃O⁺ less H₂O. There is none if a species has another form among the waters.", "free_energies": "All methods share the terms for nuclear motion: a rigid rotor with B3LYP-D4's unscaled harmonic vibrations, from differences of its forces, with Grimme's free-rotor entropy for modes under about 100 cm⁻¹. Small imaginary wavenumbers, which waters' nearly free turns often give, count as real. The terms include the spin's multiplicity and the symmetry number, which for a complex and its clusters is that of its donors on the nearest ideal polyhedron, halved if it's chiral and its ligand isn't. A linear complex has the whole molecule's, if that is larger. Other forms, conformers and orbital degeneracy aren't counted. Solutes are at 1 mol/L, and water is the pure liquid.", "energies": "Final energies are single points by PySCF, in the def2-TZVPD basis with density fitting, in SMD's continuum of water at 25 °C, with SMD18's radii for Br and I and at least 2 Å for each metal. Elements past Kr have def2's scalar-relativistic core potentials, and there is no other relativity, no spin–orbit coupling and no counterpoise correction. The second continuum is C-PCM, with 1.2 times the van der Waals radii (1.32 Å for H, and at least 2.4 Å for metals) and no surface tensions. The values in a vacuum are on the same structures. There most ions with two or more negative charges don't bind their last electrons, which only the basis holds in. CCSD(T) is a composite estimate of its basis limit in a vacuum, with ωB97M-V's solvation energy added: Hartree–Fock in quadruple zeta, MP2's correlation extrapolated from triple and quadruple zeta (both by PySCF), and Psi4's DLPNO-CCSD(T) less its local MP2 in triple zeta, with its normal cut-offs, but for a tight one on pairs and looser ones on triples. The bases are jun-cc-pV(n+d)Z for H, B to F and Al to Cl, cc-pwCVnZ for the d block, and aug-cc-pwCVnZ less its highest diffuse shell for the heavier p block, with core potentials from Cu on. The d block's outer cores and the heavier p block's d shells are correlated, and other cores are frozen. On 14 small reactions of ours, the local approximation was 0.014 eV (0.6% of their mean size) from canonical CCSD(T) on average, and at most 0.04 eV (3%), and bound every complex a little too weakly.", "water": "With outer waters, a water molecule's chemical potential is the step from (H₂O)₁₂ to (H₂O)₁₃, by the means of about 16 searches of each. Without them, it's that of one molecule in the continuum, at 55.34 mol/L.", "properties": "Charges, spins and Wiberg's bond orders are of ωB97M-V's orbitals in SMD, in intrinsic atomic orbitals that are built on the free atoms' Hartree–Fock orbitals. The frontier levels are that calculation's too, where the lowest empty one is often a diffuse state, and the dipole is about the centre of mass.", "tests": "Of 464 species that were searched again with twice the starts, 13 came out over 14 kJ/mol lower with outer waters, which is 2.5 powers of ten in a constant, and 13 as much higher. The largest fall was 25 kJ/mol. Of 925 searches of outer waters on ions that had several, 1 ended over 25 kJ/mol above their middle one, or the lower of two. Such a stray is left out, but wouldn't be noticed in a complex with a ligand, which nearly always has only one. In 189 reactions with no outer waters, ωB97M-V/def2-QZVPPD was 2.9 kJ/mol from the main method on average (4.2% of their free energies' mean size). In 189 reactions with no outer waters, ωB97M-V by Psi4 was 0.9 kJ/mol from the main method on average (1.3% of their free energies' mean size).", "runs": "The runs below include those on rival forms, whose warnings needn't apply to the forms that are used."}, "results": [{"model": "with 12 outer waters", "equation": "[SbF₂(OH)₄]⁻ + HF ⇌ [SbF₃(OH)₃]⁻ + H₂O", "known_error": "We found too few measured constants of this sort to check it. As a rough guide, this is the check of our binding constants. Against 553 binding constants that were measured, or follow from measured constants, ωB97M-V's values with 12 outer waters were 2.5 powers of ten off on average (50% of their mean size), with a mean error of +1.8.", "scatter": "Independent searches of one solute's outer waters scatter by about 6 kJ/mol, which here is a standard deviation of about 1.5 in the value.", "log₁₀ K of exchange": {"ωB97M-V": 3.5, "PBE0-D3(BJ)": 3.1, "r²SCAN-D4": 2.3, "CCSD(T)": 3.1}, "agreement": "The 4 methods agree in sign, and span 1.2, or 34% of ωB97M-V's value. They share the structures and the model of the water, whose errors aren't in that spread."}, {"model": "with no outer waters", "equation": "[SbF₂(OH)₄]⁻ + HF ⇌ [SbF₃(OH)₃]⁻ + H₂O", "known_error": "We found too few measured constants of this sort to check it. As a rough guide, this is the check of our binding constants. Against 553 binding constants that were measured, or follow from measured constants, ωB97M-V's values with no outer waters were 9.3 powers of ten off on average (185% of their mean size), with a mean error of +9.3.", "log₁₀ K of exchange": {"ωB97M-V": 6.5, "PBE0-D3(BJ)": 6.3, "r²SCAN-D4": 6.9, "LC-ωPBE-D3(BJ)": 6.8, "CCSD(T)": 6.2}, "agreement": "The 5 methods agree in sign, and span 0.7, or 11% of ωB97M-V's value. They share the structures and the model of the water, whose errors aren't in that spread.", "in_another_continuum": {"ωB97M-V in C-PCM": 6.7}}], "free_energy's_parts_kJ_per_mol": {"ωB97M-V energy in a vacuum": -57.1, "ωB97M-V SMD solvation": 8.2, "B3LYP-D4 nuclear motion, with spin and symmetry": 11.8, "total with no outer waters": -37.1, "ωB97M-V change to the model with outer waters": 17.2, "total with 12 outer waters": -19.9}, "species": [{"species": "[SbF₂(OH)₄]⁻", "spin": "singlet", "coordination_number": 6, "shape": "octahedral", "opposite_each_other": ["F and OH", "F and OH", "OH and OH"], "bonds_to_the_centre": [{"donor": "F", "B3LYP-D4_lengths_Å": [1.981, 1.989], "ωB97M-V_bond_orders": [0.45, 0.45]}, {"donor": "OH", "B3LYP-D4_lengths_Å": [1.991, 1.997, 1.997, 2.0], "ωB97M-V_bond_orders": [0.61, 0.61, 0.6, 0.59]}], "ωB97M-V_charges_e": {"Sb": 2.48, "F, on average": -0.67, "OH, on average": -0.54}, "most_positive_proton": {"on": "O", "ωB97M-V_charge_e": 0.403, "B3LYP-D4_bond_length_Å": 0.972}, "ωB97M-V_levels_eV": {"highest filled": -10.961, "lowest empty": 0.289}, "ωB97M-V_dipole_D": 7.47, "ωB97M-V_SMD_solvation_energy_kJ_per_mol": -292.1, "CCSD_T1_diagnostic": 0.0147, "B3LYP-D4_zero_point_energy_kJ_per_mol": 148.1, "symmetry_number": 2, "searched": {"relaxations by the learned potential": 132, "constitutions ranked by DFT": 7, "forms that DFT began to relax": 7}, "its_clusters_with_outer_waters": [{"hydrogen_bonds_given_to_the_outer_waters": 4, "hydrogen_bonds_taken_from_them": 6, "ωB97M-V_charge_on_them_e": -0.13, "B3LYP-D4_bonds_to_the_centre_Å": {"F": [1.988, 2.009], "OH": [1.979, 1.982, 1.987, 2.009]}, "ωB97M-V_chemical_potential_less_that_with_no_outer_waters_kJ_per_mol": 8.2}]}, {"species": "HF", "spin": "singlet", "most_positive_proton": {"on": "F", "ωB97M-V_charge_e": 0.511, "B3LYP-D4_bond_length_Å": 0.936}, "ωB97M-V_most_negative_donor's_charge_e": -0.51, "ωB97M-V_levels_eV": {"highest filled": -14.327, "lowest empty": 2.126}, "ωB97M-V_dipole_D": 2.17, "ωB97M-V_SMD_solvation_energy_kJ_per_mol": -17.9, "CCSD_T1_diagnostic": 0.01, "B3LYP-D4_zero_point_energy_kJ_per_mol": 23.4, "symmetry_number": 1, "searched": {"relaxations by the learned potential": 88, "constitutions ranked by DFT": 1, "forms that DFT began to relax": 1}, "its_clusters_with_outer_waters": [{"hydrogen_bonds_given_to_the_outer_waters": 1, "hydrogen_bonds_taken_from_them": 2, "ωB97M-V_charge_on_them_e": 0.17, "ωB97M-V_chemical_potential_less_that_with_no_outer_waters_kJ_per_mol": -12.1}, {"hydrogen_bonds_given_to_the_outer_waters": 1, "hydrogen_bonds_taken_from_them": 1, "ωB97M-V_charge_on_them_e": 0.16, "ωB97M-V_chemical_potential_less_that_with_no_outer_waters_kJ_per_mol": -9.1}, {"hydrogen_bonds_given_to_the_outer_waters": 1, "hydrogen_bonds_taken_from_them": 2, "ωB97M-V_charge_on_them_e": 0.17, "ωB97M-V_chemical_potential_less_that_with_no_outer_waters_kJ_per_mol": -8.6}]}, {"species": "[SbF₃(OH)₃]⁻", "spin": "singlet", "coordination_number": 6, "shape": "octahedral", "opposite_each_other": ["F and OH", "F and OH", "F and OH"], "bonds_to_the_centre": [{"donor": "F", "B3LYP-D4_lengths_Å": [1.971, 1.971, 1.98], "ωB97M-V_bond_orders": [0.47, 0.47, 0.46]}, {"donor": "OH", "B3LYP-D4_lengths_Å": [1.978, 1.983, 1.984], "ωB97M-V_bond_orders": [0.62, 0.62, 0.62]}], "ωB97M-V_charges_e": {"Sb": 2.52, "F, on average": -0.65, "OH, on average": -0.52}, "most_positive_proton": {"on": "O", "ωB97M-V_charge_e": 0.407, "B3LYP-D4_bond_length_Å": 0.972}, "ωB97M-V_levels_eV": {"highest filled": -11.37, "lowest empty": 0.201}, "ωB97M-V_dipole_D": 5.93, "ωB97M-V_SMD_solvation_energy_kJ_per_mol": -271.0, "CCSD_T1_diagnostic": 0.0146, "B3LYP-D4_zero_point_energy_kJ_per_mol": 119.1, "symmetry_number": 3, "searched": {"relaxations by the learned potential": 176, "constitutions ranked by DFT": 4, "forms that DFT began to relax": 10}, "B3LYP-D4_harmonic_wavenumbers_cm⁻¹": "143 153 164 171 186 223 233 238 244 255 264 267 488 495 542 581 582 591 905 949 955 3759 3762 3763", "B3LYP-D4_atoms_Å": "Sb 0.000 0.000 0.000; F 1.383 1.097 -0.897; F 1.409 -0.437 1.308; F 0.712 -1.504 -1.057; O -0.565 1.573 1.067; O -1.160 -1.214 1.047; O -1.262 0.279 -1.505; H -0.046 2.357 0.821; H -2.005 -1.343 0.584; H -1.814 1.060 -1.326", "its_clusters_with_outer_waters": [{"hydrogen_bonds_given_to_the_outer_waters": 3, "hydrogen_bonds_taken_from_them": 7, "ωB97M-V_charge_on_them_e": -0.13, "B3LYP-D4_bonds_to_the_centre_Å": {"F": [1.971, 1.985, 1.992], "OH": [1.962, 1.971, 1.975]}, "ωB97M-V_chemical_potential_less_that_with_no_outer_waters_kJ_per_mol": 6.4}], "the_first_cluster's_B3LYP-D4_atoms_Å": "Sb 0.000 0.000 0.000; F 0.707 1.640 -0.884; F 1.862 -0.640 -0.091; F -0.131 -0.726 -1.843; O 0.301 0.799 1.767; O -0.447 -1.765 0.754; O -1.852 0.626 -0.282; H 0.642 1.736 1.770; H -1.402 -1.836 1.063; H -2.239 1.100 0.521; O -2.609 2.258 -2.315; H -3.576 2.286 -2.362; H -2.391 1.624 -1.585; O -2.936 -2.075 1.647; H -3.030 -1.379 2.338; H -3.447 -1.757 0.869; O -0.239 -0.386 4.143; H 0.053 -1.304 3.945; H 0.000 0.097 3.313; O 0.717 -2.782 3.032; H 0.239 -3.609 3.194; H 0.356 -2.445 2.177; O -1.448 4.170 1.581; H -1.784 5.050 1.806; H -1.300 4.175 0.596; O -3.032 1.886 1.695; H -2.938 1.312 2.489; H -2.496 2.698 1.840; O -0.826 3.972 -1.042; H -1.567 3.557 -1.537; H -0.180 3.241 -0.972; O -2.860 -0.098 3.606; H -3.411 -0.124 4.403; H -1.921 -0.236 3.911; O -0.957 0.786 -4.060; H -1.601 1.353 -3.586; H -0.606 0.216 -3.350; O -3.884 -1.132 -0.788; H -3.148 -0.478 -0.704; H -4.691 -0.598 -0.818; O 0.293 -4.056 -0.586; H 0.028 -3.226 -0.125; H 0.787 -4.554 0.081; O 1.118 3.350 2.033; H 1.411 3.461 2.950; H 0.222 3.765 1.993"}], "run_times": ["a search by a learned potential (OrbMol-v2, with a cheap continuum), with single points and forces by B3LYP-D4 in C-PCM water in PySCF, 2 runs (13 to 14 atoms): 122 to 145 s each on 8 vCPUs (AMD EPYC, Intel Xeon).", "relaxation of the likeliest forms by B3LYP-D4 in C-PCM water, in PySCF, 2 runs (11 to 13 atoms): 205 to 315 s each on 8 vCPUs (Intel Xeon).", "a search by a learned potential (OrbMol-v2, with a cheap continuum), with single points by B3LYP-D4 in C-PCM water in PySCF, 2 runs (2 to 3 atoms): 18 to 21 s each on 8 vCPUs (AMD EPYC).", "relaxation of the likeliest forms by B3LYP-D4 in C-PCM water, in PySCF, 2 runs (2 to 3 atoms): 16 to 17 s each on 4 vCPUs (AMD EPYC).", "vibrations by B3LYP-D4 in C-PCM water, in PySCF, 4 runs (2 to 11 atoms): 5 to 241 s each on 4 vCPUs (AMD EPYC).", "def2-TZVPD single points in PySCF, in four functionals in SMD water, and in ωB97M-V also in C-PCM and a vacuum, 9 runs (2 to 11 atoms): 9 to 245 s each on 4 vCPUs (AMD EPYC, Intel Xeon).", "a search of outer waters by a learned potential (OrbMol-v2, with a cheap continuum), 5 runs (38 to 47 atoms): 374 to 1,098 s each on 32 vCPUs (AMD EPYC, Intel Xeon).", "relaxation with outer waters by B3LYP-D4 in C-PCM water, in PySCF, 5 runs (38 to 47 atoms): 313 to 631 s each on 16 vCPUs (AMD EPYC, Intel Xeon).", "vibrations with outer waters by B3LYP-D4 in C-PCM water, in PySCF, 7 runs (38 to 47 atoms): 856 to 1,908 s each on 32 vCPUs (AMD EPYC, Intel Xeon).", "def2-TZVPD single points in PySCF, in three functionals in SMD water, 2 runs (46 to 47 atoms): 986 to 1,037 s each on 16 vCPUs (AMD EPYC).", "def2-TZVPD single points in PySCF, in three functionals in SMD water, 3 runs (38 atoms): 551 to 857 s each on 8 vCPUs (AMD EPYC, Intel Xeon)."]}